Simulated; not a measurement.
{"formula": "ZnBeTe2", "space_group": "I-42d", "property": "quasiparticle band gap", "method": {"name": "G₀W₀ from r²SCAN, without phonons or spin–orbit coupling, but for the values that name the coupling", "program": "dft", "known_error": "In our tests on 16 semiconductors with heavy atoms, none an oxide, G₀W₀ from r²SCAN missed the measured band gap by 0.2 eV on average without spin–orbit coupling, and by 0.13 with it."}, "notes": ["For the gap with spin–orbit coupling, each band edge is moved as the coupling moves it in r²SCAN.", "The DFT code gives the quasiparticle levels, and our own scripts extrapolate them in plane waves and k-points and interpolate them onto a denser mesh of k-points.", "Coordinates of k are in the reciprocal axes of the conventional cell."], "structure": {"cell": {"a": 5.872, "c": 11.636}, "sites": [["Zn", "4a", 0, 0, 0], ["Be", "4b", 0, 0, 0.5], ["Te", "8d", 0.276, 0.25, 0.125]], "relaxed_in": "r²SCAN+rVV10", "starting_structure": "a calculated one from the Alexandria database"}, "values": {"band_gap_eV": 3.16, "gap_type": "indirect, but nearly direct", "valence_top_at": "Γ", "conduction_bottom_at": "near k = (0, 0, 0.27)", "least_direct_gap_eV": 3.22, "least_direct_gap_at": "Γ", "numerical_error_eV": 0.06, "quasiparticle_weight_at_valence_top": 0.8, "quasiparticle_weight_at_conduction_bottom": 0.81, "gap_between_the_same_states_in_r²SCAN_eV": 2.37, "gap_between_the_same_states_with_bare_exchange_eV": 7.7, "band_gap_with_spin_orbit_eV": 2.88, "least_direct_gap_with_spin_orbit_eV": 2.94}, "ground_state": {"method": "r²SCAN+rVV10", "program": "dft", "energy_above_hull_meV_per_atom": 6, "band_gap_eV": 2.32, "band_gap_with_spin_orbit_eV": 2.03, "magnetic_order": "none"}, "notes_on_the_results": {"notes": ["G₀W₀ starts from r²SCAN without rVV10, whose gap on this structure is 2.35 eV.", "At their nearest, the two edges' k-points lie 0.14 Å⁻¹ apart.", "On 108 k-points, with the screening and the empty bands cut off at 100 eV, G₀W₀'s gap is an unconverged 2.99 eV. Extrapolating the mesh, from 32 and 108 points, changes that by 0.00 eV. Extrapolating the basis, by runs with harder PAW files and cutoffs of up to 260 eV on a coarser mesh, and by a remainder that is fitted to higher cutoffs in small cells, changes it by +0.18 eV. An edge lies between the mesh's points, where the correction is interpolated. The numerical error is about ±0.06 eV, mostly from the basis."]}, "run_times": {"this_property": ["G₀W₀@r²SCAN quasiparticle energies with their ground state, 5 runs (8 atoms): from 9 s (4 k-points, 502 bands, 100 eV screening cutoff) to 47 s (32 k-points, 502 bands, 100 eV screening cutoff) on 4 vCPUs (AMD EPYC), summing to 2.1 min.", "G₀W₀@r²SCAN quasiparticle energies with their ground state, 2 runs (8 atoms): 31 s (4 k-points, 1,966 bands, 260 eV screening cutoff) and 74 s (108 k-points, 502 bands, 100 eV screening cutoff) on 16 vCPUs (AMD EPYC).", "r²SCAN+rVV10 single point with band energies, 3 runs (8 atoms, 75 k-points): from 5 s (bands at 6 k-points) to 9 s (bands at 17 k-points) on 4 vCPUs (AMD EPYC), summing to 20 s.", "r²SCAN single point, 2 runs (8 atoms): 6 s (75 k-points) and 9 s (200 k-points) on 4 vCPUs (AMD EPYC).", "r²SCAN single point with band energies, 5 runs (8 atoms, 75 k-points): from 5 s (bands at 6 k-points) to 15 s (bands at 50 k-points) on 4 vCPUs (AMD EPYC), summing to 42 s.", "r²SCAN+SOC single point with band energies (8 atoms, 75 k-points, with a search for the band edges over many further k-points): 12 s on 16 vCPUs (AMD EPYC).", "r²SCAN single point with band energies (8 atoms, 75 k-points, bands at 2 k-points): 7 s on 4 vCPUs (AMD EPYC).", "Together these used 45 vCPU-minutes."]}}